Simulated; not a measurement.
{"formula": "La10Sn4O3", "space_group": "I4/mmm", "property": "relaxed structure and formation energy", "method": {"name": "r²SCAN", "program": "dft", "known_error": "On alloys and other crystals with few anions or none in our tests, it missed measured formation enthalpies by 0.05 eV per atom and volumes by 1.5% on average. Its competing phases and elements may have used one too. Put on one zero, their energies agreed within 0.13 meV per atom in nine of ten, but about one magnetic run in fifty ended in another state."}, "notes": ["A learned potential took the relaxation's first steps, and DFT finished it. No distortion of lower symmetry was looked for, except any that an order of spins or orbitals brings, so the crystal may be unstable against one.", "The values with spin–orbit coupling rest on a further run, with no atom moved. All the others leave it out.", "The hull is built from a list of measured and predicted phases of these elements, in the same method. Most of those were relaxed by a learned potential and then loosely by DFT, which in a few left the potential's cell as it was.", "The states at the Fermi level are averaged over about 0.1 eV.", "A label such as La1 counts that element's sites, in the structure's order.", "The formation energy is relative to double hcp La, grey Sn and O₂ molecules.", "Our list of phases has no other structure of this formula, so none was compared."], "structure": {"cell": {"a": 5.006, "c": 37.282}, "sites": [["La", "4c", 0, 0.5, 0], ["La", "4e", 0, 0, 0.0682], ["La", "4e", 0, 0, 0.2125], ["La", "8g", 0, 0.5, 0.1358], ["Sn", "4e", 0, 0, 0.301], ["Sn", "4e", 0, 0, 0.4317], ["O", "2a", 0, 0, 0], ["O", "4e", 0, 0, 0.1389]], "relaxed_in": "r²SCAN", "before_relaxation": {"source": "a calculated one from the Alexandria database", "space_group": "I4/mmm", "cell": {"a": 5.012, "c": 37.274}, "sites": [["La", "4c", 0, 0.5, 0], ["La", "4e", 0, 0, 0.0683], ["La", "4e", 0, 0, 0.2124], ["La", "8g", 0, 0.5, 0.1363], ["Sn", "4e", 0, 0, 0.3008], ["Sn", "4e", 0, 0, 0.4318], ["O", "2a", 0, 0, 0], ["O", "4e", 0, 0, 0.1389]]}}, "values": {"formation_energy_eV_per_atom": -1.591, "energy_above_hull_meV_per_atom": 23, "cohesive_energy_eV_per_atom": 5.17, "band_gap_eV": 0.0, "states_at_fermi_level_per_eV_per_atom": 0.87, "unenhanced_sommerfeld_coefficient_mJ_per_K2_per_mol_of_atoms": 2.04, "density_g_per_cm3": 6.8, "volume_Å3_per_atom": 27.48, "magnetic_order": "none", "formation_energy_with_spin_orbit_eV_per_atom": -1.591, "band_gap_with_spin_orbit_eV": 0.0, "states_at_fermi_level_with_spin_orbit_per_eV_per_atom": 0.87, "dimensions_of_bonding": 3, "is_polar": false, "nearest_neighbours_Å": {"La–O": 2.5, "La–Sn": 3.3}, "neighbours": {"La1, La2 and La4": "2 O at 2.50 to 2.64 Å (175 to 180° apart), 8 La at 3.54 to 3.80 Å and 4 Sn at 3.44 to 3.57 Å", "La3": "1 O at 2.74 Å, 5 Sn (1 at 3.30 and 4 at 3.58 Å) and 4 La at 3.80 Å", "Sn1": "9 La (1 at 3.30, 4 at 3.44 and 4 at 3.58 Å)", "Sn2": "12 La (4 at 3.54, 4 at 3.55 and 4 at 3.57 Å) [cuboctahedron]", "O1": "6 La (4 at 2.50 and 2 at 2.54 Å) [OLa₆ octahedron]", "O2": "6 La (4 at 2.51, 1 at 2.64 and 1 at 2.74 Å) [OLa₆ octahedron]"}, "lowest_mixture_of_other_formulas": [{"formula": "La3SnO", "space_group": "Pm-3m", "share_of_atoms": 0.735, "formation_energy_eV_per_atom": -1.679, "structure_is_from": "Alexandria"}, {"formula": "La5Sn3O", "space_group": "I4/mcm", "share_of_atoms": 0.265, "formation_energy_eV_per_atom": -1.433, "structure_is_by_analogy": true}], "energy_above_that_mixture_meV_per_atom": 23}, "notes_on_the_results": {"notes": ["The relaxed crystal is itself among the listed phases, one from Alexandria.", "Weak moments appear on a coarse mesh of k-points, but not on the finest."]}, "run_times": {"relaxation_and_ground_state": ["The learned potential PET-MAD, first guess at the structure, which DFT may not use (17 atoms): 13 s on 4 vCPUs (AMD EPYC).", "r²SCAN single point, 14 runs (17 atoms): from 17 s (81 k-points, light settings) to 2.8 min (81 k-points, spin-polarised, light settings) on 4 vCPUs (AMD EPYC), summing to 12 min.", "r²SCAN single point, 10 runs (spin-polarised): from 17 s (17 atoms, 100 k-points, light settings) to 84 s (17 atoms, 81 k-points, light settings) on 16 vCPUs (AMD EPYC), summing to 7.7 min.", "r²SCAN relaxation (17 atoms, 81 k-points, spin-polarised, 6 steps): 34 s on 16 vCPUs (AMD EPYC).", "r²SCAN single point with band energies (17 atoms, 128 k-points, bands at 74 k-points): 19 s on 16 vCPUs (AMD EPYC).", "r²SCAN single point with density of states (17 atoms, 49 k-points, 392-point k-mesh for the density of states): 12 s on 16 vCPUs (AMD EPYC).", "r²SCAN+SOC single point with density of states (17 atoms, 49 k-points, 392-point k-mesh for the density of states): 60 s on 16 vCPUs (AMD EPYC).", "Together these used 3.4 vCPU-hours."]}}